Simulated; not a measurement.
{"formula": "GeVO4", "space_group": "I-4", "property": "lattice thermal conductivity", "of": {"temperature_K": 600}, "method": {"name": "the phonons' Boltzmann equation with three-phonon, four-phonon and isotope scattering but none by spins, and wave-like tunnelling between branches, on forces from r²SCAN+U", "program": "The DFT code, phono3py 4.13 and FourPhonon 1.3, with our own scripts for the force constants and the isotopes' scattering", "known_error": "In our test of r²SCAN near 300 K on 7 crystals with such strongly damped phonons, it was typically a factor of 1.4 from the measured value, and mostly too low. None of those was a metal or a magnet, or held hydrogen. Our tests used an earlier version of our scripts."}, "notes": ["The crystal is taken as perfectly ordered, and any mixing of its elements on one kind of site, as in a solid solution, would usually lower the conductivity, and greatly if their masses differ widely.", "The conductivity is a mean over directions, for the perfect lattice as it is at 0 K, whether or not that survives to this temperature.", "The force constants were fitted to the forces in 244 randomly displaced supercells, with Born charges found by perturbation theory with PBEsol+U, on the crystal as relaxed in that, with a U of 2.4 eV on V.", "The forces are those of the ferromagnetic state that was calculated, at 0 K. Heat that the spins carry is left out, and so is their scattering of phonons. That scattering would lower the lattice's part, above all where the spins are disordered. In our test at 300 K, MnF₂, MnO and MnTe, and NiO and Fe₂O₃ with a U, came out at 0.7 to 1.4 times their measured conductivities, but Cr₂O₃ at 3.4 times.", "The strongest bonds set the cubic forces' share, which says little of a loosely held atom.", "The carriers' medians are weighted by the heat that each mode carries, and that of the free path needn't be the product of the other two. These medians follow whichever modes still carry the heat, so more scattering can raise them.", "Branches are counted from the lowest at each wavevector.", "The phonons' mesh has 2,366 wavevectors, and a listed mode's share of the heat is that of all its equivalent wavevectors together. The modes nearest Γ also stand for the longer waves that the mesh misses, so their shares, and those of the lowest frequencies, depend on the mesh. The four-phonon rates are sampled at random, so the lifetime and share of a mode that is scattered mostly that way can be far off.", "Tunnelling between branches is in the conductivity, and is left out of the shares of the heat and of the medians.", "The heat capacity and the diffusivity too are the vibrations' alone.", "Wavevectors q are in the reciprocal axes of the conventional cell.", "The remaining notes are on the crystal's structure and ground state.", "r²SCAN+U can choose the wrong magnetic order, or give one to a crystal that really has none.", "A U can give moments to a compound with one d electron that really has none, as it does the metal SrVO₃, and VO₂, whose ions really pair."], "caution": "Some of these results are doubtful; see the notes after them.", "structure": {"cell": {"a": 5.123, "c": 8.148}, "sites": [["Ge", "2a", 0, 0, 0], ["V", "2c", 0, 0.5, 0.25], ["O", "8g", 0.1291, 0.2517, 0.1201]], "relaxed_in": "r²SCAN+U (U = 1 eV on V)", "starting_structure": "a calculated one from the Alexandria database"}, "values": {"conductivity_W_per_m_K": 2.2, "conductivity_by_axis_W_per_m_K": {"a": 2.4, "b": 2.4, "c": 1.8}, "isotopically_pure_conductivity_W_per_m_K": 2.2, "conductivity_in_100_nm_grains_W_per_m_K": 2.1, "conductivity_by_axis_within_one_100_nm_grain_W_per_m_K": {"a": 2.3, "b": 2.3, "c": 1.7}, "frequency_below_which_heat_is_carried_in_100_nm_grains_cm-1": {"50%": 71, "90%": 236}, "percent_of_heat_by_the_lowest_three_branches_in_100_nm_grains": 78, "lattice_thermal_diffusivity_mm2_per_s": 1.1, "isochoric_heat_capacity_MJ_per_m3_K": 2.09, "heat_carriers": {"median_free_path_nm": null, "median_speed_km_per_s": 2.7, "median_lifetime_ps": null, "percent_of_heat_capacity_that_carries_half_the_heat": null}, "frequency_below_which_heat_is_carried_cm-1": {"50%": 66, "90%": 230}, "percent_of_heat_by_frequency_cm-1": {"0 to 50": 33, "50 to 100": 36, "100 to 150": 12, "150 to 200": 5, "200 to 250": 6, "250 to 300": 3, "over 300": 5}, "percent_of_heat_by_branch": {"1": 19, "2": 31, "3": 29, "4": 3, "5": 4, "6": 4, "7 to 18": 10}, "modes_that_carry_the_most_heat": [{"branch": 2, "at": "q = (1/13, 0, 0)", "equivalent_wavevectors": 4, "frequency_cm-1": 9, "speed_km_per_s": 2.0, "lifetime_ps": null, "percent_of_heat": null}, {"branch": 3, "at": "q = (1/13, 0, 1/7)", "equivalent_wavevectors": 8, "frequency_cm-1": 30, "speed_km_per_s": 4.0, "lifetime_ps": null, "percent_of_heat": null}, {"branch": 2, "at": "q = (1/13, 1/13, 0)", "equivalent_wavevectors": 4, "frequency_cm-1": 17, "speed_km_per_s": 3.4, "lifetime_ps": null, "percent_of_heat": null}, {"branch": 2, "at": "q = (1/13, 0, 1/7)", "equivalent_wavevectors": 8, "frequency_cm-1": 19, "speed_km_per_s": 2.7, "lifetime_ps": null, "percent_of_heat": null}, {"branch": 3, "at": "q = (1/13, 0, 0)", "equivalent_wavevectors": 4, "frequency_cm-1": 19, "speed_km_per_s": 3.7, "lifetime_ps": null, "percent_of_heat": null}, {"branch": 2, "at": "q = (1/13, 1/13, 1/7)", "equivalent_wavevectors": 8, "frequency_cm-1": 23, "speed_km_per_s": 2.7, "lifetime_ps": null, "percent_of_heat": null}, {"branch": 3, "at": "q = (0, 0, 1/7)", "equivalent_wavevectors": 2, "frequency_cm-1": 27, "speed_km_per_s": 4.6, "lifetime_ps": null, "percent_of_heat": null}, {"branch": 1, "at": "q = (1/13, 0, 0)", "equivalent_wavevectors": 4, "frequency_cm-1": 6, "speed_km_per_s": 1.8, "lifetime_ps": null, "percent_of_heat": null}], "heat_capacity_weighted_anharmonic_linewidth_percent_of_frequency": 6.5, "that_linewidth_without_four_phonon_scattering_percent": 3.6, "cubic_forces_at_classical_thermal_displacements_percent_of_harmonic": 23, "four_phonon_percent_of_heat_carrying_phonons_scattering": 53, "tunnelling_percent_of_conductivity": 20}, "ground_state": {"method": "r²SCAN+U", "program": "dft", "energy_above_hull_meV_per_atom": 154, "magnetic_order": "ferromagnetic", "kind_of_order_is_decided_in_this_method": false}, "notes_on_the_results": {"notes": ["The isotopes' scattering is by Tamura's formula, with each atom's density of modes from our own sum over 55,555 wavevectors, in place of phono3py's widths.", "In a piezoelectric crystal single modes' lifetimes are sensitive to the dynamical quadrupoles, which are left out. So the listed modes have no lifetimes or shares of the heat, and only the speed is given for the carriers.", "The conductivity would be 131% higher without four-phonon scattering, and 1% lower in the relaxation-time approximation. The rise without four-phonon scattering is more than those collisions' share suggests, partly since it rests on modes with little other scattering, which are sampled coarsely.", "Our own correction for the longest sound waves, which phono3py's mesh samples poorly, gives 4% of the conductivity.", "The grains' walls are taken to scatter every phonon. The conductivity in grains includes 0.45 W/(m K) of tunnelling, which was calculated again with the walls' scattering added to the modes' widths. The values by axis within one grain include tunnelling.", "Tunnelling isn't calculated again for the mean values without four-phonon scattering and with one isotope of each element, but is held at 0.44 W/(m K).", "By the fitted force constants, the lowest optical mode at Γ is 137 cm⁻¹, with 94% of its kinetic energy on O; and the lowest mode of the waves that double the cell, at q = (1/2, 0, 1/2), is 33 cm⁻¹, with 40% of its kinetic energy on Ge, 38% on O and 22% on V. Under 40 cm⁻¹ the fit can be off by tens of cm⁻¹, and can hide a weak instability. A mode can be low because its atoms are heavy, so these shares needn't show which atom is held most loosely.", "At 600 K its phonons are strongly damped. Heat then also shifts their frequencies, which is left out, and can change the value by a third or more.", "A separate calculation of its harmonic spectrum, by frozen waves, found no imaginary mode at its own wavevectors.", "The remaining notes are on the crystal's structure and ground state.", "Another structure of this formula, one built by analogy in space group Cmmm, lies 148 meV per atom below the crystal.", "The magnetic order is undecided, since the lowest states are too close to rank with confidence.", "The gap depends on the order: in r²SCAN+U and on the same k-points, another state, with opposed spins and no net moment, has a gap that is 0.16 eV wider."]}, "run_times": {"this_property": ["Drawing of randomly displaced supercells: 1 s on 4 vCPUs (AMD EPYC).", "r²SCAN+U single point, 114 runs (spin-polarised): from 7 s (24 atoms, 16 k-points) to 44 s (30 atoms, 12 k-points) on 16 vCPUs, summing to 30 min.", "r²SCAN+U single point, 134 runs (spin-polarised): from 20 s (18 atoms, 16 k-points) to 56 s (24 atoms, 12 k-points) on 4 vCPUs (Intel Xeon), summing to 69 min.", "PBEsol+U single point, 5 runs (6 atoms, spin-polarised): from 4 s (5×5×5 k-mesh) to 9 s (7×7×7 k-mesh) on 4 vCPUs, summing to 31 s.", "PBEsol+U search for the lowest filling of the orbitals, 2 runs (6 atoms, 3×3×3 k-mesh, spin-polarised, light settings): 3 to 17 s each on 4 vCPUs (Intel Xeon).", "PBEsol+U relaxation (6 atoms, 5×5×5 k-mesh, spin-polarised, 5 steps): 12 s on 4 vCPUs (Intel Xeon).", "PBEsol+U single point with band energies, 2 runs (6 atoms, 7×7×7 k-mesh, spin-polarised): 10 s (bands at 8 k-points) and 28 s (bands at 81 k-points) on 4 vCPUs (Intel Xeon).", "PBEsol+U DFPT permittivity and Born charges with their ground state (6 atoms, 6×6×6 k-mesh, further k-points of its own for the field's response, spin-polarised): 9 s on 16 vCPUs (AMD EPYC).", "phono3py and FourPhonon, phonon Boltzmann transport with three-phonon scattering and randomly sampled four-phonon processes, after a fit of force constants to given forces (6 atoms, 2,366 three-phonon q-points): 8.8 min on 16 vCPUs (AMD EPYC).", "Together these used 15 vCPU-hours."]}}